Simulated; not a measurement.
{"formula": "Ti3TlC", "space_group": "Pm-3m", "property": "phonon-limited electrical resistivity", "method": {"name": "An attempt at harmonic phonons and their coupling to the electrons by linear response in r²SCAN, without spin–orbit coupling, and then at the Boltzmann equation, whose result our own script scales to the converged plasma energy", "program": "dft", "known_error": "In our tests it gave 0.35 to 1.6 times the measured resistivities of 37 compounds, and typically 0.85 times."}, "notes": ["Spin fluctuations are left out, and if they are strong here they would add to the resistivity. Spin–orbit coupling is left out, which may matter with Tl."], "caution": "Some of these results are doubtful; see the notes after them.", "values": {"resistivity_300K_microohm_cm": null}, "structure": {"cell": {"a": 4.242}, "sites": [["Ti", "3c", 0, 0.5, 0.5], ["Tl", "1a", 0, 0, 0], ["C", "1b", 0.5, 0.5, 0.5]], "relaxed_in": "r²SCAN", "starting_structure": "a calculated one from the Materials Project"}, "ground_state": {"method": "r²SCAN", "program": "dft", "energy_above_hull_meV_per_atom": 15, "magnetic_order": "antiferromagnetic"}, "notes_on_the_results": {"notes": ["No value is given. The ground state has moments, which a run in PBEsol didn't keep, and this calculation is of the crystal without them.", "The run's numbers follow all the same. They may be far off.", "The DFT code relaxed the crystal again in r²SCAN, where its volume is 0.1% smaller. Linear response gave its harmonic phonons and their coupling to the electrons, on a mesh that stands for a supercell 13 Å wide. The electrons' smearing of 0.4 eV, with which the phonons were calculated, can hide a weak charge-density wave. For the sums over the Fermi surface, the phonons and their coupling were interpolated onto a much denser mesh.", "By the Boltzmann equation, phonons give a perfect crystal 59.9 μΩ cm at 300 K.", "Carriers, in r²SCAN: a plasma energy of 2.70 eV, 0.74 states per eV per atom at the Fermi level, and a root mean square speed of 0.24 × 10⁶ m/s.", "Scattering: λ = 0.35, and λ_tr = 0.39 with each collision counted by how much it turns the current. Half of λ_tr comes from phonons under 21.9 meV. The lifetime, by Drude's formula, is 11.2 fs.", "In μΩ cm, the resistivity is 1207 λ_tr over the square of the plasma energy in eV, times 0.92 for how fully 300 K excites the phonons, and times 0.99 for the rest: the current favours the states that scatter least, and the bands change within kT of the Fermi level. With only the temperature and the phonons' excitation changed, as in Ziman's formula, it rises by 0.381% per K at 300 K, and falls to 8.11 μΩ cm at 77 K, where that formula errs high. Half of the resistivity at 77 K comes from phonons under 10.4 meV.", "The mean free path, weighted by the current, is 2.91 nm. That is so short that a real crystal's resistivity would begin to saturate, below this value. A square wire 8 nm wide along an edge of the cubic cell would have 79.2 μΩ cm, if its walls scatter every electron diffusely. Wires in other directions may differ: in our two tests on cubic metals, they gave up to 7% more in NiAl, and about twice as much in ReO₃.", "By Drude's formula, the resistivity is scaled from the plasma energy on the Fermi surface's mesh to the converged one. The mean free path isn't scaled, and its change with the mesh isn't given. With an eighth of the points on the mesh for the Fermi surface, the resistivity comes out within 1%, and the wire's differs by under 1%. The full mesh's density of states is within 3% of the converged one. The phonons' own mesh wasn't refined. The phonons were calculated directly at none of the wavevectors that would double the primitive cell, so an instability there could be missed.", "The remaining notes are on the crystal's structure and ground state.", "DFT often gives a metal weak moments that the real one lacks, so this one's may not be real."]}, "run_times": {"this_property": ["r²SCAN single point, 2 runs (5 atoms): 2 s (108 k-points) and 8 s (1,372 k-points) on 4 vCPUs.", "r²SCAN relaxation (5 atoms, 500 k-points, 4 steps): 7 s on 4 vCPUs (Intel Xeon 6975P-C).", "r²SCAN DFPT electron–phonon coupling with its ground state, Boltzmann resistivity and Eliashberg equations (5 atoms, 9×9×9 k-mesh, 3×3×3 q-mesh, 24×24×24 fine k- and q-mesh): 4.2 min on 16 vCPUs (AMD EPYC).", "Together these used 69 vCPU-minutes."]}}